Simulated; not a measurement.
{"subject": "Ge with Se on 1.56% of the Ge sites (6.8×10²⁰ cm⁻³)", "series": ["Dopants on 1.56% of the Ge sites of Ge (6.8×10²⁰ cm⁻³)", "Se in Ge"], "host": {"name": "Ge", "space_group": "Fd-3m", "conventional_vectors_ang": {"a": [5.676, 0.0, 0.0], "b": [0.0, 5.676, 0.0], "c": [0.0, 0.0, 5.676]}, "about": "Its lattice was relaxed beforehand in our DFT code, with r²SCAN. Its conduction edge is taken at L, whose valleys hold nearly all of its electrons, though at this lattice most of these methods put the valley at Γ a little lower.", "conduction_edge_at": "L", "valence_edge_at": "Γ"}, "cell": {"about": "One neutral dopant in a periodic cell with the undoped lattice, so the dopants form an ordered array, all of them substitutional, with no pairs, clusters or compensating defects. It doesn't show whether so much can be dissolved, or how much of it would be active in a real sample. In particular, one neutral dopant can't form a negative DX centre by taking another's electron.", "formula": "Ge63Se", "nearest_dopants_apart_ang": 11.4, "vectors_ang": [[11.353, 0.0, 0.0], [0.0, 11.353, 0.0], [0.0, 0.0, 11.353]]}, "structure": {"method": "r²SCAN in VASP 6.6.1 (our patched build), on a k-mesh of 3×3×3, through Γ, with our own optimiser. PBEsol first relaxed 6 starts with no symmetry in a cell of 64 atoms: the dopant on its site, with its neighbours moved out or in, with a bond broken in either of two ways, and shaken. r²SCAN then relaxed the lowest few there, each with the symmetry that it nearly had, and the best once more with no symmetry and a bond stretched. A form with less symmetry is taken only if it's lower by about 0.03 eV. In r²SCAN, a dopant whose valence differs from the replaced atom's began with a moment, and unless one is given lost it, or was lower without it. A hybrid's own relaxation, which wasn't run, might trap a carrier that this leaves free.", "known_error": "The search can miss a lower form for a dopant with two or more spare electrons. ", "site": "Ge site, beside 4 Ge", "point_group": "-43m", "keeps_the_site's_symmetry": true, "dopant's_move_ang": 0.0, "bonds_ang": ["Ge 2.614", "Ge 2.614", "Ge 2.614", "Ge 2.614"], "the_replaced_atom's_bonds_ang": ["Ge 2.458", "Ge 2.458", "Ge 2.458", "Ge 2.458"], "atoms_near_the_dopant_ang": ["Se 0.000 0.000 0.000", "Ge -1.509 -1.509 -1.509", "Ge -1.509 1.509 1.509", "Ge 1.509 -1.509 1.509", "Ge 1.509 1.509 -1.509", "Ge 0.014 2.855 2.855", "Ge -0.014 2.855 -2.855", "Ge -0.014 -2.855 2.855", "Ge 0.014 -2.855 -2.855", "Ge 2.855 0.014 2.855", "Ge 2.855 -0.014 -2.855", "Ge 2.855 2.855 0.014", "Ge 2.855 -2.855 -0.014", "Ge -2.855 -0.014 2.855", "Ge -2.855 0.014 -2.855", "Ge -2.855 2.855 -0.014", "Ge -2.855 -2.855 0.014"]}, "lattice_strain": {"method": "r²SCAN in VASP 6.6.1 (our patched build): the doped cell's stress, less the undoped cell's and corrected for the plane waves' cutoff and the forces left on its atoms, over the host's stiffness. This is the strain that would free the cell, to first order, averaged over the dopant's orientations. It includes the free carriers' own effect. The bands below are at the undoped lattice, and the gap's further change is the undoped host's under this strain, in r²SCAN.", "known_error": "Against measured lattices, for 17 dopants in Si, Ge, diamond, GaAs, GaSb and two oxides, the median error in the strain over the dopants' density was 0.25 Å³, or 9%, with every sign right, which passed our check. In those oxides, Nb's in SrTiO₃ was 1% too large, and Sn's in In₂O₃ 37% too small. It has no layered host. ", "mean_linear_strain_percent": 0.288, "linear_strain_over_the_dopants'_density_ang3": 4.22, "gap's_further_change_eV": -0.029}, "bands": {"method": "Each method is a self-consistent run in VASP 6.6.1 (our patched build) on the structure above, with a Gaussian smearing of 0.08 eV and no spin–orbit coupling. Our own script unfolds its orbitals by projecting them on the host's Bloch states. A doped cell's band edge is where most of the weight of the host's edge state has gone, so the dopant's own states may lie in the gap beyond it. Where the dopant splits degenerate states, an edge or valley is the mean of those that fold onto one k-point of the cell. Changes are from the same cell with no dopant, and an edge's own shift is against the mean potential at the cores of the host's atoms beyond the dopant's neighbours. A share on an atom is that of the weight within all the atoms' spheres. Carriers count as free where over half of their orbital (or 35%, if that gives a whole number of them) lies on the host's few states nearest the edge, or nearly all on its nearest dozen, and the edge itself holds some. Two filled orbitals that share one such state evenly count as one. The plane waves reach 330 eV, with the PAW files Ge_GW and Se_GW. Levels are from the doped cell's valence edge, and their ranges are over the k-points that were run. The dopant's own are the states with over a quarter of their weight on it, within the energies that were looked at. For these levels, an edge that isn't well defined is taken as the undoped cell's, aligned by the potential at the cores, or, in a cell with no free carriers or partly filled band, as its lowest empty level, if that is higher.", "known_error": "Which of a dopant's carriers are bound, and its own levels, weren't checked against measurements, and one dopant in a cell can't be a mixture of charge states. Mo on 6.25% of In₂O₃'s In sites has no free electrons here in HSE06, though measured Mo-doped films have 2 to 5×10²⁰ cm⁻³. In our tests on F in ZnO and Al in Si, a cutoff of 620 eV with finer grids moved the meta-GGAs' change of gap, Fermi level and mass by at most 1%. For Al in 54 atoms of Si, a finer k-mesh moved HSE06's by 3%, 1% and under 1%. The array's shape matters. For 147 dopants in two shapes of cell, scaled to one concentration, r²SCAN's change of gap differed by a median of 0.012 eV (28% of it), and for one in ten by over 0.04 eV, or more than its own size.", "HSE06, a screened hybrid": {"k_mesh": "2×2×2, shifted off Γ", "spin": "It was run without spin.", "outcome": "The dopant mixes so strongly with the host's conduction band that its electrons are neither clearly free nor clearly bound, so they are given no number, Fermi level or mass.", "undoped_gap_eV": 0.734, "conduction_edge": {"note": "It isn't well defined, since the dopant spreads its weight over levels that lie well apart.", "split_between": [{"shift_eV": -0.801, "weight_percent": 13}, {"shift_eV": -0.048, "weight_percent": 74}]}, "valence_edge": {"shift_eV": -0.113, "weight_kept_percent": 96, "on_the_dopant_percent": 1.8}, "gap_between_the_cell's_filled_and_empty_bands_at_the_k_points_run_eV": -0.018, "next_valleys": [{"band": "conduction", "at": "Γ", "from_the_edge_when_undoped_eV": -0.042, "change_eV": null}, {"band": "conduction", "at": "0.81 of the way from Γ to X", "from_the_edge_when_undoped_eV": 0.322, "change_eV": null}], "impurity_bands_in_the_gap": [{"range_at_its_few_k_points_eV": [0.05, 0.77], "on_the_dopant_percent": 9, "on_its_neighbours_percent": 30, "can_hold_electrons": 2}], "energies_looked_at_eV": [-1.2, 2.3], "notes": ["The cell's own gap is negative, as its filled and empty bands overlap.", "Its k-mesh is too coarse to give a wide band's mean level or filling, and may part one such band into several entries.", "In this method the undoped conduction band has another state 0.03 eV further into the gap than the edge that is followed, and so a narrower gap than is given."]}, "r²SCAN, a meta-GGA": {"k_mesh": "6×6×6, shifted off Γ", "spin": "It was started with a moment, and lost it.", "outcome": "The dopant mixes so strongly with the host's conduction band that its electrons are neither clearly free nor clearly bound, so they are given no number, Fermi level or mass.", "undoped_gap_eV": 0.448, "gap_change_eV": -0.01, "conduction_edge": {"shift_eV": -0.119, "weight_kept_percent": 93, "on_the_dopant_percent": 1.7, "split_between": [{"shift_eV": -0.659, "weight_percent": 13}, {"shift_eV": -0.026, "weight_percent": 74}]}, "valence_edge": {"shift_eV": -0.108, "weight_kept_percent": 95, "on_the_dopant_percent": 2.0}, "next_valleys": [{"band": "conduction", "at": "Γ", "from_the_edge_when_undoped_eV": -0.062, "change_eV": -0.022}, {"band": "conduction", "at": "0.81 of the way from Γ to X", "from_the_edge_when_undoped_eV": 0.346, "change_eV": null}], "notes": ["In this method the undoped conduction band has another state 0.06 eV further into the gap than the edge that is followed, and so a narrower gap than is given."]}, "TASK, a meta-GGA made for band gaps": {"k_mesh": "6×6×6, shifted off Γ", "spin": "It was started with a moment, and lost it.", "outcome": "The dopant mixes so strongly with the host's conduction band that its electrons are neither clearly free nor clearly bound, so they are given no number, Fermi level or mass.", "undoped_gap_eV": 0.785, "gap_change_eV": -0.022, "conduction_edge": {"shift_eV": -0.133, "weight_kept_percent": 93, "on_the_dopant_percent": 1.9, "split_between": [{"shift_eV": -0.732, "weight_percent": 13}, {"shift_eV": -0.03, "weight_percent": 74}]}, "valence_edge": {"shift_eV": -0.112, "weight_kept_percent": 96, "on_the_dopant_percent": 2.0}, "gap_between_the_cell's_filled_and_empty_bands_at_the_k_points_run_eV": -0.266, "next_valleys": [{"band": "conduction", "at": "Γ", "from_the_edge_when_undoped_eV": -0.077, "change_eV": -0.016}, {"band": "conduction", "at": "0.81 of the way from Γ to X", "from_the_edge_when_undoped_eV": 0.439, "change_eV": 0.154}], "notes": ["The cell's own gap is negative, as its filled and empty bands overlap.", "In this method the undoped conduction band has another state 0.08 eV further into the gap than the edge that is followed, and so a narrower gap than is given."]}, "LAK, a meta-GGA made for gaps and bonding": {"k_mesh": "6×6×6, shifted off Γ", "spin": "It was started with a moment, and lost it.", "outcome": "The dopant mixes so strongly with the host's conduction band that its electrons are neither clearly free nor clearly bound, so they are given no number, Fermi level or mass.", "undoped_gap_eV": 0.754, "gap_change_eV": -0.023, "conduction_edge": {"shift_eV": -0.123, "weight_kept_percent": 93, "on_the_dopant_percent": 2.0, "split_between": [{"shift_eV": -0.699, "weight_percent": 13}, {"shift_eV": -0.029, "weight_percent": 79}]}, "valence_edge": {"shift_eV": -0.101, "weight_kept_percent": 96, "on_the_dopant_percent": 1.8}, "gap_between_the_cell's_filled_and_empty_bands_at_the_k_points_run_eV": -0.148, "next_valleys": [{"band": "conduction", "at": "Γ", "from_the_edge_when_undoped_eV": 0.032, "change_eV": -0.034}, {"band": "conduction", "at": "0.81 of the way from Γ to X", "from_the_edge_when_undoped_eV": 0.301, "change_eV": null}], "notes": ["The cell's own gap is negative, as its filled and empty bands overlap."]}, "agreement": "At the undoped lattice the gap narrows in r²SCAN, TASK and LAK."}, "run_times": ["PBEsol relaxation of a doped cell in VASP, 6 runs (64 atoms): 188 to 449 s each on 8 vCPUs (AMD EPYC, Intel Xeon).", "r²SCAN relaxation of a doped cell in VASP, 3 runs (64 atoms): 256 to 480 s each on 16 vCPUs (AMD EPYC, Intel Xeon).", "r²SCAN relaxation of a doped cell in VASP (64 atoms): 699 s on 32 vCPUs (AMD EPYC).", "r²SCAN bands of the doped cell in VASP, 2 runs (64 atoms): 316 to 363 s each on 32 vCPUs (AMD EPYC, Intel Xeon).", "r²SCAN stress of the doped cell in VASP (64 atoms): 864 s on 16 vCPUs (Intel Xeon).", "r²SCAN stress of the undoped cell in VASP (64 atoms): 479 s on 16 vCPUs (AMD EPYC).", "r²SCAN bands of the undoped cell in VASP (64 atoms): 293 s on 32 vCPUs (AMD EPYC).", "TASK bands of the doped cell in VASP (64 atoms): 472 s on 32 vCPUs (AMD EPYC).", "TASK bands of the undoped cell in VASP (64 atoms): 286 s on 32 vCPUs (AMD EPYC).", "LAK bands of the doped cell in VASP (64 atoms): 364 s on 32 vCPUs (AMD EPYC).", "LAK bands of the undoped cell in VASP (64 atoms): 278 s on 32 vCPUs (Intel Xeon).", "HSE06 bands of the doped cell in VASP (64 atoms): 724 s on 32 vCPUs (AMD EPYC).", "HSE06 bands of the undoped cell in VASP (64 atoms): 1,041 s on 32 vCPUs (AMD EPYC).", "HSE06 bands of the undoped cell with carriers in a uniform background in VASP (64 atoms): 1,153 s on 32 vCPUs (AMD EPYC)."]}